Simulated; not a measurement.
{"material": "amorphous SrO on InAlAs₂", "family": "amorphous insulators on silicon, germanium and other cubic channels", "design": {"channel": "InAlAs2", "host": "Sr", "guest": null, "share": 0.4, "nitrogen": 0}, "what": "one periodic stack of amorphous SrO and InAlAs₂(001), with two interfaces", "formula": "Al24In24Sr69As40O81", "method": "A stack is periodic, with two abrupt interfaces on InAlAs₂(001), and has no native oxide, interlayer, hydrogen or fixed charge. Both of the channel's faces end in Al and In. The insulator has just enough extra anions to take the electrons of the faces' cut bonds. The channel is an unstrained, ordered cell of eight atoms, and not a random alloy. The insulator was melted and quenched between the faces by the learned potential PET-MAD, with every mass set to 25 u, under restraints that keep the channel whole, its back bonds free of anions, the anions apart and the film unpolarised. Then r²SCAN relaxed it for up to about eight steps at one k-point, with the channel's inner planes held, and lined up the two sides by the potentials at their atoms. The insulator's edges are medians over 6 cells of the glass alone, which PET-MAD quenched and r²SCAN relaxed. They are from PBE0 with 1/ε∞ of exact exchange, in one snapshot of PET-MAD's zero-point and 300 K vibrations. The channel's edges are HSE06's at r²SCAN's lattice, with the valence edge raised as spin–orbit coupling raises r²SCAN's. The code is our DFT code, but for the channel's lattice and spin–orbit shift and the glass's ε∞, which are VASP's.", "check_against_measurements": {"summary": "This method failed its check, against internal photoemission from one group on 12 channels and photoemission from seven groups on silicon. Between channels, a change in the insulator's conduction edge over the channel's valence edge was 0.68 eV off (root mean square), where 0.5 was allowed and predicting no change gives 0.70. A change of insulator was 0.69 eV off for electrons, against 0.64, and 0.87 for holes, against 0.92. Without silica, both were about twice as far off as predicting no change. Against internal photoemission, the conduction edges of insulators other than silica lay 0.5 eV too low on silicon, on average, and 0.5 eV too high on germanium. Barriers for holes were 0.7 eV too high on average, and Al₂O₃'s and HfO₂'s on silicon 0.9 to 2.3 eV too high. Nine of the alloy channels weren't compared, SiGe among them. The channel's gap, which the barrier for electrons subtracts, is unchecked, as are the density, the permittivity and the bonds.", "properties": {}}, "caveats": ["The potential feels no long-range field, and it sets where the ions near the interface end up, and so the interface's dipole. Melting eight pairs again in r²SCAN moved their mean barriers by up to 0.7 eV, and the standard errors leave that out.", "A stack has a gap if r²SCAN gives it over 0.3 eV at its one k-point. The others are averaged in, and the mean is unsound if they are the majority.", "By our own rule, a cell is partly crystallised if its cations' strongest Bragg peak is over half a perfect crystal's. Glassy ones have 0.15 to 0.4 of it, and some lie between.", "The hybrid's gaps of these glasses can miss those of real films by about 2 eV either way. Silica's is 9.9 eV against a measured 8.9 (Afanas'ev and Stesmans, 2000)."], "this_stack": {"electron_barrier_ev": 1.016, "hole_barrier_ev": 1.748, "r2scan_gap_at_one_k_point_ev": 1.951}, "mean_of_all_stacks": {"electron_barrier_ev": 1.174, "hole_barrier_ev": 1.589, "percent_with_a_gap": 100.0}, "partly_crystallised": false, "strongest_bragg_peak_of_the_cations": 0.386, "mean_atom_of_the_channel_faces": {"bonds_to_insulator_anions": 2.0, "bonds_to_insulator_cations": 0.0, "bonds_along_the_face": 0.0, "share_with_under_four_bonds": 0.0}, "largest_force_left_ev_angstrom": 0.49, "quench_ps": 13.8, "structure_from_learned_potential": {"lattice_angstrom": [[11.771, 0.0, 0.0], [0.0, 11.771, 0.0], [0.0, 0.0, 38.927]], "sites_fractional": [["Al", 0.9807, 0.9889, 0.3775], ["In", 0.2747, 0.2722, 0.376], ["Al", 0.0332, 0.5132, 0.3734], ["In", 0.2626, 0.7209, 0.3814], ["Al", 0.5203, 0.016, 0.3851], ["In", 0.7287, 0.2208, 0.3781], ["Al", 0.4869, 0.4826, 0.3803], ["In", 0.7797, 0.7748, 0.3743], ["As", 0.1165, 0.3642, 0.3384], ["As", 0.3963, 0.1237, 0.3423], ["As", 0.1268, 0.8722, 0.3452], ["As", 0.3998, 0.6228, 0.3392], ["As", 0.617, 0.3718, 0.342], ["As", 0.8813, 0.1219, 0.3387], ["As", 0.6102, 0.8752, 0.3439], ["As", 0.8956, 0.6289, 0.3378], ["Al", 0.9958, 0.2459, 0.3014], ["In", 0.2521, 0.0011, 0.3043], ["Al", 0.0086, 0.7564, 0.3024], ["In", 0.253, 0.5025, 0.3027], ["Al", 0.5022, 0.2517, 0.3025], ["In", 0.7456, 0.997, 0.3021], ["Al", 0.5028, 0.7524, 0.3022], ["In", 0.7512, 0.5011, 0.3032], ["As", 0.1142, 0.125, 0.2646], ["As", 0.3858, 0.375, 0.2646], ["As", 0.1142, 0.625, 0.2646], ["As", 0.3858, 0.875, 0.2646], ["As", 0.6142, 0.125, 0.2646], ["As", 0.8858, 0.375, 0.2646], ["As", 0.6142, 0.625, 0.2646], ["As", 0.8858, 0.875, 0.2646], ["Al", 0.0, 0.0, 0.2268], ["In", 0.25, 0.25, 0.2268], ["Al", 0.0, 0.5, 0.2268], ["In", 0.25, 0.75, 0.2268], ["Al", 0.5, 0.0, 0.2268], ["In", 0.75, 0.25, 0.2268], ["Al", 0.5, 0.5, 0.2268], ["In", 0.75, 0.75, 0.2268], ["As", 0.1142, 0.375, 0.189], ["As", 0.3858, 0.125, 0.189], ["As", 0.1142, 0.875, 0.189], ["As", 0.3858, 0.625, 0.189], ["As", 0.6142, 0.375, 0.189], ["As", 0.8858, 0.125, 0.189], ["As", 0.6142, 0.875, 0.189], ["As", 0.8858, 0.625, 0.189], ["Al", 0.0, 0.25, 0.1512], ["In", 0.25, 0.0, 0.1512], ["Al", 0.0, 0.75, 0.1512], ["In", 0.25, 0.5, 0.1512], ["Al", 0.5, 0.25, 0.1512], ["In", 0.75, 0.0, 0.1512], ["Al", 0.5, 0.75, 0.1512], ["In", 0.75, 0.5, 0.1512], ["As", 0.1142, 0.125, 0.1134], ["As", 0.3858, 0.375, 0.1134], ["As", 0.1142, 0.625, 0.1134], ["As", 0.3858, 0.875, 0.1134], ["As", 0.6142, 0.125, 0.1134], ["As", 0.8858, 0.375, 0.1134], ["As", 0.6142, 0.625, 0.1134], ["As", 0.8858, 0.875, 0.1134], ["Al", 0.0008, 0.9995, 0.0756], ["In", 0.2494, 0.2508, 0.0736], ["Al", 0.9978, 0.5008, 0.0753], ["In", 0.2471, 0.754, 0.075], ["Al", 0.5, 0.0025, 0.0747], ["In", 0.7462, 0.2551, 0.0744], ["Al", 0.4945, 0.5053, 0.0751], ["In", 0.7421, 0.7575, 0.0741], ["As", 0.1081, 0.3762, 0.0347], ["As", 0.3942, 0.1304, 0.0355], ["As", 0.1099, 0.8777, 0.0362], ["As", 0.387, 0.6336, 0.0356], ["As", 0.6063, 0.3842, 0.0356], ["As", 0.8926, 0.1308, 0.0376], ["As", 0.6086, 0.8826, 0.0326], ["As", 0.8814, 0.6293, 0.0383], ["Al", 0.9675, 0.2734, 0.9955], ["In", 0.2698, 0.9856, 0.0014], ["Al", 0.0062, 0.7368, 0.9986], ["In", 0.2222, 0.535, 0.0019], ["Al", 0.5247, 0.2405, 0.9946], ["In", 0.743, 0.0296, 0.0003], ["Al", 0.4676, 0.7784, 0.9924], ["In", 0.7582, 0.4957, 0.0001], ["O", 0.6997, 0.7685, 0.8898], ["O", 0.5529, 0.537, 0.4158], ["O", 0.0118, 0.2244, 0.956], ["O", 0.1446, 0.5722, 0.5748], ["O", 0.1774, 0.7969, 0.794], ["O", 0.4886, 0.8217, 0.8275], ["O", 0.9186, 0.1096, 0.6447], ["O", 0.7527, 0.5532, 0.9492], ["Sr", 0.9621, 0.7852, 0.7769], ["O", 0.0606, 0.9855, 0.5537], ["Sr", 0.8634, 0.8876, 0.8707], ["Sr", 0.9626, 0.503, 0.9395], ["O", 0.6683, 0.5502, 0.8166], ["Sr", 0.1396, 0.7481, 0.9257], ["Sr", 0.3788, 0.8964, 0.7812], ["Sr", 0.733, 0.0111, 0.7719], ["O", 0.1326, 0.6073, 0.389], ["O", 0.739, 0.34, 0.6496], ["Sr", 0.71, 0.5347, 0.6504], ["Sr", 0.2282, 0.0247, 0.4175], ["Sr", 0.2801, 0.9019, 0.6598], ["O", 0.3099, 0.0514, 0.8273], ["Sr", 0.4512, 0.2283, 0.7649], ["O", 0.6244, 0.1017, 0.4032], ["Sr", 0.3276, 0.2022, 0.6169], ["O", 0.252, 0.469, 0.8303], ["O", 0.2184, 0.2813, 0.7588], ["O", 0.6355, 0.1755, 0.8944], ["Sr", 0.5843, 0.0285, 0.9315], ["O", 0.8407, 0.3908, 0.7613], ["O", 0.1731, 0.5475, 0.7041], ["Sr", 0.8245, 0.9478, 0.6247], ["Sr", 0.0512, 0.7127, 0.663], ["Sr", 0.0082, 0.2508, 0.7602], ["Sr", 0.9836, 0.6925, 0.4247], ["Sr", 0.4696, 0.7659, 0.8905], ["O", 0.031, 0.5782, 0.7773], ["O", 0.6362, 0.1578, 0.9804], ["Sr", 0.1084, 0.6374, 0.8374], ["Sr", 0.7226, 0.2457, 0.5908], ["O", 0.0924, 0.6321, 0.9808], ["O", 0.0281, 0.0743, 0.4104], ["O", 0.9967, 0.7169, 0.4827], ["Sr", 0.2516, 0.5216, 0.6277], ["O", 0.9567, 0.188, 0.4848], ["O", 0.7466, 0.0225, 0.8318], ["Sr", 0.0648, 0.8997, 0.4981], ["Sr", 0.534, 0.2834, 0.6673], ["O", 0.2361, 0.8007, 0.5244], ["O", 0.364, 0.8326, 0.7166], ["Sr", 0.2083, 0.3441, 0.6938], ["O", 0.9002, 0.7268, 0.8324], ["O", 0.156, 0.3165, 0.6275], ["Sr", 0.087, 0.0747, 0.6063], ["Sr", 0.952, 0.3068, 0.6403], ["Sr", 0.2382, 0.2728, 0.957], ["O", 0.2711, 0.7146, 0.8795], ["O", 0.7605, 0.8134, 0.761], ["Sr", 0.288, 0.0113, 0.5416], ["O", 0.37, 0.4061, 0.3919], ["Sr", 0.1769, 0.7878, 0.5851], ["Sr", 0.194, 0.7335, 0.7367], ["O", 0.4471, 0.3373, 0.4827], ["O", 0.9564, 0.4761, 0.4091], ["O", 0.7645, 0.5152, 0.482], ["Sr", 0.4856, 0.5155, 0.9567], ["O", 0.5724, 0.7669, 0.4868], ["O", 0.4902, 0.2858, 0.8266], ["Sr", 0.4711, 0.1542, 0.4552], ["O", 0.5229, 0.2096, 0.6019], ["O", 0.6213, 0.5944, 0.7004], ["O", 0.2545, 0.7162, 0.6397], ["O", 0.2628, 0.2139, 0.5539], ["O", 0.2275, 0.0132, 0.4768], ["Sr", 0.5186, 0.9706, 0.7067], ["O", 0.9296, 0.2756, 0.5696], ["Sr", 0.6344, 0.4768, 0.7531], ["Sr", 0.7904, 0.2561, 0.7104], ["Sr", 0.5439, 0.7353, 0.4259], ["O", 0.4264, 0.5137, 0.76], ["Sr", 0.3711, 0.8527, 0.4793], ["Sr", 0.4622, 0.5112, 0.824], ["O", 0.2772, 0.262, 0.8948], ["O", 0.7865, 0.9946, 0.9488], ["O", 0.5962, 0.2879, 0.7264], ["Sr", 0.1192, 0.3646, 0.5642], ["Sr", 0.7854, 0.7241, 0.4842], ["O", 0.4772, 0.0534, 0.5098], ["Sr", 0.9627, 0.5143, 0.7217], ["O", 0.4935, 0.5111, 0.8932], ["Sr", 0.79, 0.2495, 0.9296], ["O", 0.3252, 0.7364, 0.43], ["O", 0.3077, 0.988, 0.603], ["O", 0.6695, 0.9137, 0.6637], ["O", 0.2374, 0.235, 0.4282], ["Sr", 0.3045, 0.4313, 0.4507], ["O", 0.8078, 0.3743, 0.8774], ["O", 0.5246, 0.0364, 0.7653], ["O", 0.8604, 0.3642, 0.9825], ["O", 0.6664, 0.337, 0.5365], ["Sr", 0.4162, 0.592, 0.7015], ["Sr", 0.0049, 0.0066, 0.9512], ["Sr", 0.7435, 0.7663, 0.9502], ["O", 0.0014, 0.3197, 0.702], ["O", 0.0755, 0.9295, 0.8945], ["Sr", 0.755, 0.4808, 0.422], ["Sr", 0.1407, 0.6129, 0.5135], ["Sr", 0.478, 0.241, 0.5393], ["Sr", 0.0061, 0.2816, 0.4273], ["O", 0.8012, 0.2668, 0.4238], ["Sr", 0.7084, 0.2381, 0.8419], ["O", 0.2791, 0.4825, 0.9547], ["Sr", 0.166, 0.2086, 0.4936], ["Sr", 0.8682, 0.507, 0.8143], ["Sr", 0.9911, 0.0087, 0.6956], ["O", 0.7172, 0.0231, 0.5778], ["O", 0.4559, 0.2999, 0.9603], ["O", 0.4252, 0.0913, 0.667], ["O", 0.8717, 0.6203, 0.6718], ["O", 0.9507, 0.8019, 0.9629], ["Sr", 0.6349, 0.9359, 0.5232], ["Sr", 0.2254, 0.4801, 0.7703], ["Sr", 0.2599, 0.5028, 0.8925], ["O", 0.7624, 0.6988, 0.422], ["O", 0.5401, 0.718, 0.959], ["O", 0.4357, 0.9714, 0.4185], ["O", 0.8885, 0.1008, 0.7403], ["Sr", 0.5326, 0.0125, 0.6169], ["O", 0.2064, 0.0662, 0.9595], ["O", 0.892, 0.8905, 0.397], ["O", 0.0253, 0.8164, 0.7149], ["Sr", 0.2189, 0.882, 0.8466], ["O", 0.0627, 0.9016, 0.6386], ["Sr", 0.5822, 0.4815, 0.5005], ["Sr", 0.7457, 0.7578, 0.7033], ["Sr", 0.2584, 0.0564, 0.9011], ["Sr", 0.8387, 0.0604, 0.445], ["Sr", 0.5161, 0.0258, 0.8418], ["Sr", 0.8922, 0.0854, 0.5376], ["Sr", 0.2743, 0.2539, 0.8309], ["Sr", 0.6992, 0.5516, 0.8857], ["O", 0.8155, 0.9454, 0.4954], ["Sr", 0.4781, 0.3012, 0.8949], ["O", 0.3535, 0.8543, 0.9783], ["O", 0.4369, 0.9683, 0.896], ["O", 0.3868, 0.4191, 0.6635], ["O", 0.0666, 0.5799, 0.8966], ["Sr", 0.855, 0.3591, 0.5112], ["O", 0.1476, 0.4148, 0.4938], ["Sr", 0.6822, 0.7571, 0.8182]]}, "structure_after_r2scan": {"lattice_angstrom": [[11.771, 0.0, 0.0], [0.0, 11.771, 0.0], [0.0, 0.0, 38.927]], "sites_fractional": [["Al", 0.9772, 0.9856, 0.3776], ["In", 0.2709, 0.2707, 0.3762], ["Al", 0.0314, 0.5116, 0.3737], ["In", 0.26, 0.7168, 0.3831], ["Al", 0.5151, 0.0126, 0.3852], ["In", 0.7227, 0.2175, 0.3791], ["Al", 0.4846, 0.479, 0.382], ["In", 0.7758, 0.7734, 0.3747], ["As", 0.1145, 0.3632, 0.3383], ["As", 0.3936, 0.1231, 0.3425], ["As", 0.1253, 0.8692, 0.3457], ["As", 0.3993, 0.6217, 0.3405], ["As", 0.6148, 0.3706, 0.3426], ["As", 0.8786, 0.1219, 0.3395], ["As", 0.6078, 0.8736, 0.3438], ["As", 0.8939, 0.6283, 0.3383], ["Al", 0.9939, 0.2443, 0.3016], ["In", 0.2506, 0.9993, 0.3045], ["Al", 0.0072, 0.755, 0.3027], ["In", 0.2528, 0.5017, 0.3033], ["Al", 0.501, 0.2507, 0.3029], ["In", 0.7446, 0.996, 0.3025], ["Al", 0.501, 0.7505, 0.3026], ["In", 0.7502, 0.4996, 0.3035], ["As", 0.1142, 0.125, 0.2646], ["As", 0.3858, 0.375, 0.2646], ["As", 0.1142, 0.625, 0.2646], ["As", 0.3858, 0.875, 0.2646], ["As", 0.6142, 0.125, 0.2646], ["As", 0.8858, 0.375, 0.2646], ["As", 0.6142, 0.625, 0.2646], ["As", 0.8858, 0.875, 0.2646], ["Al", 0.0, 0.0, 0.2268], ["In", 0.25, 0.25, 0.2268], ["Al", 0.0, 0.5, 0.2268], ["In", 0.25, 0.75, 0.2268], ["Al", 0.5, 0.0, 0.2268], ["In", 0.75, 0.25, 0.2268], ["Al", 0.5, 0.5, 0.2268], ["In", 0.75, 0.75, 0.2268], ["As", 0.1142, 0.375, 0.189], ["As", 0.3858, 0.125, 0.189], ["As", 0.1142, 0.875, 0.189], ["As", 0.3858, 0.625, 0.189], ["As", 0.6142, 0.375, 0.189], ["As", 0.8858, 0.125, 0.189], ["As", 0.6142, 0.875, 0.189], ["As", 0.8858, 0.625, 0.189], ["Al", 0.0, 0.25, 0.1512], ["In", 0.25, 0.0, 0.1512], ["Al", 0.0, 0.75, 0.1512], ["In", 0.25, 0.5, 0.1512], ["Al", 0.5, 0.25, 0.1512], ["In", 0.75, 0.0, 0.1512], ["Al", 0.5, 0.75, 0.1512], ["In", 0.75, 0.5, 0.1512], ["As", 0.1142, 0.125, 0.1134], ["As", 0.3858, 0.375, 0.1134], ["As", 0.1142, 0.625, 0.1134], ["As", 0.3858, 0.875, 0.1134], ["As", 0.6142, 0.125, 0.1134], ["As", 0.8858, 0.375, 0.1134], ["As", 0.6142, 0.625, 0.1134], ["As", 0.8858, 0.875, 0.1134], ["Al", 0.0007, 0.0008, 0.0756], ["In", 0.2457, 0.2544, 0.0746], ["Al", 0.9983, 0.5003, 0.0753], ["In", 0.2473, 0.7533, 0.0754], ["Al", 0.4989, 0.0025, 0.075], ["In", 0.7465, 0.2549, 0.0742], ["Al", 0.4948, 0.5061, 0.0749], ["In", 0.7484, 0.7516, 0.0754], ["As", 0.1056, 0.3769, 0.035], ["As", 0.3882, 0.1335, 0.0381], ["As", 0.1113, 0.8781, 0.0374], ["As", 0.3851, 0.634, 0.0357], ["As", 0.6076, 0.3855, 0.0363], ["As", 0.8913, 0.1284, 0.0376], ["As", 0.6123, 0.8745, 0.0368], ["As", 0.8857, 0.6271, 0.0382], ["Al", 0.9646, 0.2733, 0.9961], ["In", 0.2681, 0.9877, 0.0026], ["Al", 0.0095, 0.7391, 0.9994], ["In", 0.2201, 0.5345, 0.0011], ["Al", 0.5189, 0.239, 0.9982], ["In", 0.737, 0.0204, 0.0031], ["Al", 0.4753, 0.7802, 0.9957], ["In", 0.7615, 0.4946, 0.9997], ["O", 0.691, 0.7615, 0.8895], ["O", 0.5481, 0.5295, 0.4187], ["O", 0.0173, 0.2316, 0.9569], ["O", 0.1428, 0.5725, 0.5763], ["O", 0.182, 0.7988, 0.7964], ["O", 0.4721, 0.8169, 0.8299], ["O", 0.9197, 0.1073, 0.6447], ["O", 0.7469, 0.55, 0.9494], ["Sr", 0.9625, 0.7987, 0.779], ["O", 0.0542, 0.9796, 0.5556], ["Sr", 0.855, 0.8872, 0.8708], ["Sr", 0.9338, 0.4444, 0.9282], ["O", 0.6678, 0.5486, 0.8184], ["Sr", 0.1013, 0.7325, 0.9216], ["Sr", 0.3778, 0.9051, 0.7802], ["Sr", 0.7311, 0.0153, 0.7734], ["O", 0.1315, 0.6024, 0.3909], ["O", 0.7381, 0.3385, 0.6503], ["Sr", 0.7106, 0.5346, 0.6518], ["Sr", 0.2223, 0.0243, 0.418], ["Sr", 0.2805, 0.9003, 0.6606], ["O", 0.3189, 0.051, 0.827], ["Sr", 0.4548, 0.2237, 0.7662], ["O", 0.6176, 0.0992, 0.4042], ["Sr", 0.327, 0.2, 0.6173], ["O", 0.2512, 0.4643, 0.8307], ["O", 0.2219, 0.2776, 0.7601], ["O", 0.6052, 0.1493, 0.8974], ["Sr", 0.535, 0.0089, 0.9403], ["O", 0.8455, 0.396, 0.7609], ["O", 0.1767, 0.545, 0.7047], ["Sr", 0.8262, 0.9461, 0.6237], ["Sr", 0.0548, 0.7109, 0.6643], ["Sr", 0.0104, 0.2503, 0.7604], ["Sr", 0.9804, 0.6909, 0.4249], ["Sr", 0.4653, 0.7462, 0.8946], ["O", 0.0367, 0.5876, 0.7766], ["O", 0.6229, 0.1451, 0.9855], ["Sr", 0.1107, 0.6369, 0.8363], ["Sr", 0.7184, 0.2476, 0.5902], ["O", 0.11, 0.6514, 0.9813], ["O", 0.0237, 0.07, 0.4109], ["O", 0.9917, 0.7162, 0.4834], ["Sr", 0.25, 0.5192, 0.6291], ["O", 0.9549, 0.186, 0.4849], ["O", 0.7396, 0.0221, 0.834], ["Sr", 0.0588, 0.8988, 0.499], ["Sr", 0.5349, 0.2799, 0.6683], ["O", 0.2321, 0.7995, 0.5253], ["O", 0.3617, 0.8289, 0.7173], ["Sr", 0.2107, 0.3407, 0.6942], ["O", 0.8935, 0.7266, 0.832], ["O", 0.1556, 0.314, 0.6282], ["Sr", 0.0881, 0.0723, 0.607], ["Sr", 0.9508, 0.3048, 0.6405], ["Sr", 0.2354, 0.2678, 0.9586], ["O", 0.2603, 0.6975, 0.883], ["O", 0.7594, 0.8176, 0.7627], ["Sr", 0.284, 0.0091, 0.5419], ["O", 0.3677, 0.4017, 0.3928], ["Sr", 0.1762, 0.7872, 0.5861], ["Sr", 0.1902, 0.7292, 0.7396], ["O", 0.4343, 0.3314, 0.4828], ["O", 0.9547, 0.4725, 0.4092], ["O", 0.7635, 0.514, 0.4813], ["Sr", 0.4847, 0.5112, 0.9583], ["O", 0.5689, 0.7669, 0.4876], ["O", 0.4915, 0.2858, 0.8289], ["Sr", 0.4645, 0.1509, 0.4547], ["O", 0.5207, 0.2089, 0.6018], ["O", 0.6227, 0.5951, 0.7018], ["O", 0.2571, 0.7144, 0.6402], ["O", 0.2577, 0.2104, 0.5548], ["O", 0.2226, 0.0114, 0.4777], ["Sr", 0.5232, 0.9606, 0.7059], ["O", 0.9258, 0.2756, 0.5692], ["Sr", 0.633, 0.4748, 0.7538], ["Sr", 0.7925, 0.2591, 0.7117], ["Sr", 0.5392, 0.7309, 0.4265], ["O", 0.4268, 0.5113, 0.7611], ["Sr", 0.3653, 0.8498, 0.4796], ["Sr", 0.4607, 0.5041, 0.8255], ["O", 0.2699, 0.2581, 0.8955], ["O", 0.7712, 0.9947, 0.9509], ["O", 0.5984, 0.2876, 0.7277], ["Sr", 0.1167, 0.3642, 0.5647], ["Sr", 0.7812, 0.7215, 0.484], ["O", 0.4717, 0.0519, 0.51], ["Sr", 0.9681, 0.5139, 0.7216], ["O", 0.4904, 0.5107, 0.8945], ["Sr", 0.7518, 0.2127, 0.9372], ["O", 0.3209, 0.7249, 0.4324], ["O", 0.307, 0.9862, 0.6033], ["O", 0.6762, 0.9065, 0.6636], ["O", 0.2297, 0.2336, 0.4282], ["Sr", 0.2952, 0.4326, 0.4505], ["O", 0.7913, 0.355, 0.8891], ["O", 0.5273, 0.0335, 0.7633], ["O", 0.8478, 0.3517, 0.9836], ["O", 0.6613, 0.3341, 0.5348], ["Sr", 0.4164, 0.5932, 0.7026], ["Sr", 0.997, 0.0054, 0.9529], ["Sr", 0.7419, 0.7626, 0.95], ["O", 0.0047, 0.3171, 0.7023], ["O", 0.057, 0.9265, 0.897], ["Sr", 0.7538, 0.4792, 0.4212], ["Sr", 0.1351, 0.6128, 0.5146], ["Sr", 0.472, 0.2391, 0.5391], ["Sr", 0.0016, 0.2771, 0.426], ["O", 0.7953, 0.265, 0.4247], ["Sr", 0.7003, 0.2284, 0.8483], ["O", 0.2803, 0.4741, 0.9554], ["Sr", 0.1647, 0.2101, 0.4934], ["Sr", 0.8697, 0.5218, 0.8119], ["Sr", 0.9848, 0.0049, 0.6959], ["O", 0.7144, 0.0232, 0.5777], ["O", 0.4575, 0.2952, 0.9619], ["O", 0.4291, 0.0857, 0.667], ["O", 0.8753, 0.6165, 0.6722], ["O", 0.9436, 0.8058, 0.9657], ["Sr", 0.6313, 0.936, 0.5226], ["Sr", 0.2286, 0.4757, 0.7705], ["Sr", 0.2461, 0.492, 0.8937], ["O", 0.7562, 0.6967, 0.4221], ["O", 0.5367, 0.717, 0.9605], ["O", 0.43, 0.9658, 0.4184], ["O", 0.8894, 0.1008, 0.7417], ["Sr", 0.5328, 0.0119, 0.6166], ["O", 0.2028, 0.06, 0.9596], ["O", 0.8893, 0.8868, 0.3975], ["O", 0.0214, 0.8132, 0.7165], ["Sr", 0.2633, 0.8643, 0.8487], ["O", 0.0662, 0.8999, 0.6402], ["Sr", 0.5777, 0.4738, 0.496], ["Sr", 0.7534, 0.756, 0.7047], ["Sr", 0.2326, 0.0529, 0.8999], ["Sr", 0.8351, 0.0592, 0.4454], ["Sr", 0.515, 0.0183, 0.8487], ["Sr", 0.8897, 0.0854, 0.5381], ["Sr", 0.2762, 0.2493, 0.8309], ["Sr", 0.6939, 0.5458, 0.8862], ["O", 0.8141, 0.9443, 0.4959], ["Sr", 0.4694, 0.2982, 0.8968], ["O", 0.3979, 0.8943, 0.9819], ["O", 0.4079, 0.948, 0.8972], ["O", 0.3868, 0.416, 0.6643], ["O", 0.0454, 0.5578, 0.8925], ["Sr", 0.8531, 0.3577, 0.5103], ["O", 0.1446, 0.415, 0.4963], ["Sr", 0.6726, 0.7565, 0.819]]}, "definitions": "The barrier for holes is the channel's valence edge less the insulator's, and that for electrons is the insulator's conduction edge less the channel's. By our own rule, the glass's valence edge passes over one filled level for every 20 anions, which in oxides usually puts it 0.2 to 0.7 eV under the highest, and with nitrogen can put it further. Its conduction edge passes over up to as many empty levels that are spread over fewer than ten atoms.", "run_times": ["r²SCAN and HSE06 on the channel's crystal in our DFT code (8 atoms): 322 s on 16 vCPUs (Intel Xeon).", "melt, quench and vibrations of the glass with PET-MAD, 6 runs (100 atoms): 852 to 1,405 s each on 4 vCPUs (AMD EPYC, Intel Xeon).", "r²SCAN relaxation of the glass in our DFT code, 6 runs (100 atoms): 129 to 1,080 s each on 16 vCPUs (AMD EPYC, Intel Xeon).", "levels of the glass in our DFT code, once with HSE06 and twice with dielectric-dependent PBE0, 6 runs (100 atoms): 289 to 394 s each on 16 vCPUs (AMD EPYC, Intel Xeon).", "melt and quench of the insulator on the channel with PET-MAD, 10 runs (238 atoms): 658 to 1,352 s each on 16 vCPUs (AMD EPYC, Intel Xeon).", "r²SCAN relaxation of the stack in our DFT code, 10 runs (238 atoms): 354 to 1,083 s each on 16 vCPUs (AMD EPYC, Intel Xeon)."]}